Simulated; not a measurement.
{"formula": "NbRhGa", "space_group": "P-62m", "property": "Bader charges", "method": {"name": "r²SCAN, with Bader's analysis of the density", "program": "our DFT code", "known_error": "In our tests on over 100 crystals, our DFT code's and VASP's mean charges of an element differed by 0.01 e in the median, and by about 0.3 e at most, in perchlorates, where our DFT code's match a calculation with all the electrons."}, "notes": ["Sites are numbered by element in the order of the structure's list, and are given only where an element's atoms differ by 0.05 e or more.", "A Bader charge is not an oxidation state: in a salt it's usually smaller, and in an alloy it also counts how the atoms share the space.", "Our own script averages the atoms' charges, and gives any maximum of the density on a bond between two like atoms of a non-metal or metalloid to those atoms.", "Electrons between the atoms, as in an electride, count as an atom's unless the density has a maximum there."], "caution": "The crystal's structure or ground state is in some doubt; see the notes after the results.", "values": {"mean_charges_e": {"Nb": 1.1, "Rh": -1.06, "Ga": -0.04}, "charges_of_unlike_sites_e": {"Rh1": -0.96, "Rh2": -1.11}, "mean_basin_volumes_Å3": {"Nb": 13.9, "Rh": 17.8, "Ga": 14.1}}, "structure": {"cell": {"a": 7.419, "c": 2.882}, "sites": [["Nb", "3f", 0.3656, 0, 0], ["Rh", "1a", 0, 0, 0], ["Rh", "2d", "1/3", "2/3", 0.5], ["Ga", "3g", 0.7031, 0, 0.5]], "relaxed_in": "r²SCAN", "starting_structure": "a calculated one from the Alexandria database"}, "ground_state": {"method": "r²SCAN", "program": "our DFT code", "energy_above_hull_meV_per_atom": 26, "magnetic_order": "none"}, "notes_on_the_results": {"notes": ["The remaining notes are on the crystal's structure and ground state.", "The crystal lies 26 meV per atom above another structure of this formula, one from OQMD in space group P6_3/mmc."]}, "run_times": {"this_property": ["Our DFT code, r²SCAN single point with Bader charges (9 atoms, 833 k-points): 36 s on 4 vCPUs (AMD EPYC)."]}}